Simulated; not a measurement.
{"formula": "K2CrOF5", "space_group": "Cmcm", "property": "effective masses", "method": {"name": "r²SCAN+U without spin–orbit coupling or phonons, as the bare bands' conductivity masses, averaged over each edge's carriers at 300 K", "program": "The DFT code and BoltzTraP2 26.3.1"}, "notes": ["A carrier's mass is the harmonic mean over directions.", "The distance to the next band is the least at one k-point, among the states within 0.1 eV of the edge.", "The moments are held in their order, which a real crystal may have lost at 300 K. Another order, even of nearly the same energy, can halve or double a heavy mass.", "Values are capped at 50 mₑ. A heavier mass is only rough, and the interpolation's noise can make it far too light.", "These masses can depend strongly on the U, and with the same U two codes differed by a quarter in one of our tests. Real carriers in such a crystal may hop as small polarons, which are left out.", "Coordinates of k are in the reciprocal axes of the conventional cell.", "The remaining notes are on the crystal's structure and ground state.", "In our tests on five chlorides and bromides, the gap in r²SCAN with a U was up to 1.5 eV too narrow. We have tested no fluoride, whose gap may be several eV too narrow.", "r²SCAN+U can choose the wrong magnetic order, or give one to a crystal that really has none."], "caution": "Some of these results are doubtful; see the notes after them.", "values": {"electron_mass_mₑ": "over 50", "electron_masses_by_direction_mₑ": {"along a": 48, "along b": "over 50", "along c": "over 50"}, "electron_density_of_states_mass_mₑ": 26, "effective_density_of_conduction_states_at_300_K_per_cm3": 3.4e+21, "conduction_bottom_at": "zone-boundary point k = (0, 0, 0.5)", "distance_to_the_next_conduction_band_of_its_spin_eV": 0.0, "hole_mass_mₑ": "over 50", "hole_masses_by_direction_mₑ": {"along a": "over 50", "along b": "over 50", "along c": "over 50"}, "hole_density_of_states_mass_mₑ": 25, "effective_density_of_valence_states_at_300_K_per_cm3": 3.1e+21, "valence_top_at": "zone-boundary point k = (0, 0, 0.5)", "distance_to_the_next_valence_band_of_its_spin_eV": 0.88}, "structure": {"cell": {"a": 8.482, "b": 7.763, "c": 8.202}, "sites": [["K", "8e", 0.217, 0, 0], ["Cr", "4c", 0, 0.2928, 0.25], ["O", "4c", 0, 0.4945, 0.25], ["F", "4c", 0, 0.0427, 0.25], ["F", "8f", 0, 0.2665, 0.0269], ["F", "8g", 0.2161, 0.265, 0.25]], "relaxed_in": "r²SCAN+U (U = 1 eV on Cr)", "starting_structure": "a calculated one from the Materials Project"}, "ground_state": {"method": "r²SCAN+U", "program": "dft", "energy_above_hull_meV_per_atom": 52, "magnetic_order": "antiferromagnetic", "kind_of_order_is_decided_in_this_method": false}, "notes_on_the_results": {"notes": ["Electrons, whose edge lies at the zone-boundary point k = (0, 0, 0.5): 47.5 mₑ along a, 56 along b and 170 along c, with a harmonic mean of 67. Their density-of-states mass, with all bands and valleys, is 26.3 mₑ. At the edge's own wavevector, the next band of its spin lies 0.08 eV higher. Among the states within 0.1 eV of the edge, that vertical distance falls to zero.", "Holes, whose edge lies at the zone-boundary point k = (0, 0, 0.5): 85 mₑ along a, 100 along b and 2600 along c, with a harmonic mean of 140. Their density-of-states mass, with all bands and valleys, is 25.0 mₑ. At the edge's own wavevector, the next band of its spin lies 0.92 eV lower. Among the states within 0.1 eV of the edge, that vertical distance falls to about 0.88 eV.", "The gap of these bands, 2.18 eV, is well under HSE06's, 4.16, but HSE06 can overstate the gaps of such compounds, so either may be the nearer.", "A check of the slopes at some points suggests that the interpolation makes the electrons about 9% too heavy.", "The remaining notes are on the crystal's structure and ground state.", "The crystal's relaxation began in space group C2/c with 18 atoms in the primitive cell, and ended within 0.03 Å of the higher symmetry of space group Cmcm.", "The magnetic order is undecided, since the lowest states are too close to rank with confidence.", "The gap depends on the order: in r²SCAN+U and on the same k-points, another state, with a net moment of 1.0 μB per formula unit, has a gap that is 0.18 eV narrower."], "on_the_method": {"known_error": "We have no test on magnets or on bands as narrow as its electrons' and holes', whose masses depend strongly on the functional and the U, and whose real carriers often hop as small polarons."}}, "run_times": {"this_property": ["r²SCAN+U single point with band energies, 5 runs (18 atoms, 150 k-points, spin-polarised): from 21 s (bands at 20 k-points) to 82 s (bands at 320 k-points) on 16 vCPUs, summing to 4.0 min.", "BoltzTraP2, band interpolation and Boltzmann transport (18 atoms, 6 bands, 42 irreducible k-points): 3 s on 4 vCPUs (AMD EPYC).", "Together these used 64 vCPU-minutes."]}}